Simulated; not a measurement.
{"formula": "Sr3CaIr2O9", "space_group": "P2_1/c", "property": "relaxed structure and formation energy", "method": {"name": "r²SCAN", "program": "our DFT code", "known_error": "On oxides and halides in our tests, it missed measured formation enthalpies by 0.07 eV per atom and volumes by 1% on average. Its competing phases and elements may have used any of our builds. Put on one zero, their energies agreed within 0.13 meV per atom in nine of ten, but about one magnetic run in fifty ended in another state."}, "notes": ["The values with spin–orbit coupling rest on a further run, with no atom moved and the spins started along c. All the others leave it out. In our tests on six compounds, our DFT code and VASP differed by 0.01 eV per atom on average in the coupling's effect on the formation energy.", "The hull is built from a list of measured and predicted phases of these elements, in the same method. Most of those were relaxed by a learned potential and then loosely by DFT, which in a few left the potential's cell as it was.", "In our tests the cohesive energies of 22 transition metals missed by 0.4 eV per atom on average, and a compound carries its elements' errors in proportion.", "The states at the Fermi level are averaged over about 0.1 eV.", "A label such as Sr1 counts that element's sites, in the structure's order.", "The formation energy is relative to fcc Sr (ferromagnetic in r²SCAN, unlike the real metal; the moments lower that metal by about 8 meV per Sr atom), fcc Ca, fcc Ir and O₂ molecules.", "Our list of phases has no other structure of this formula, so none was compared.", "Without a U, r²SCAN can turn an insulating oxide or halide with moments into a metal.", "The magnetic orders were compared without spin–orbit coupling, which is strong on Ir, and can change which is lowest.", "r²SCAN can give a metal moments that are too large, or that the real one lacks, and can choose the wrong order."], "caution": "Some of these results are doubtful; see the notes after them.", "structure": {"cell": {"a": 13.998, "b": 5.72, "c": 9.877, "beta": 89.95}, "sites": [["Sr", "4e", 0.0789, 0.034, 0.6686], ["Sr", "4e", 0.2521, 0.5342, 0.496], ["Sr", "4e", 0.4168, 0.0318, 0.3339], ["Ca", "2a", 0, 0, 0], ["Ca", "2b", 0.5, 0, 0], ["Ir", "4e", 0.1717, 0.5013, 0.8315], ["Ir", "4e", 0.3276, 0.0024, 0.665], ["O", "4e", 0.0712, 0.1971, 0.3986], ["O", "4e", 0.0947, 0.7308, 0.3744], ["O", "4e", 0.1147, 0.0125, 0.1559], ["O", "4e", 0.2255, 0.512, 0.0221], ["O", "4e", 0.2497, 0.2158, 0.7852], ["O", "4e", 0.2749, 0.7148, 0.7605], ["O", "4e", 0.3832, 0.2321, 0.0774], ["O", "4e", 0.4056, 0.6983, 0.0548], ["O", "4e", 0.4272, 0.0117, 0.799]], "relaxed_in": "r²SCAN", "before_relaxation": {"source": "a measured one from the Crystallography Open Database", "space_group": "P2_1/c", "cell": {"a": 14.023, "b": 5.713, "c": 9.884, "beta": 90.06}, "sites": [["Sr", "4e", 0.0782, 0.0241, 0.6662], ["Sr", "4e", 0.2543, 0.5358, 0.5034], ["Sr", "4e", 0.4174, 0.0274, 0.3378], ["Ca", "2a", 0, 0, 0], ["Ca", "2b", 0.5, 0, 0], ["Ir", "4e", 0.1668, 0.5043, 0.8309], ["Ir", "4e", 0.3265, 0.0013, 0.6674], ["O", "4e", 0.0683, 0.212, 0.3906], ["O", "4e", 0.0911, 0.735, 0.3772], ["O", "4e", 0.1178, 0.006, 0.1579], ["O", "4e", 0.2318, 0.501, 0.0271], ["O", "4e", 0.2504, 0.208, 0.785], ["O", "4e", 0.2769, 0.712, 0.7652], ["O", "4e", 0.3833, 0.219, 0.0783], ["O", "4e", 0.4117, 0.686, 0.0635], ["O", "4e", 0.4346, 0.0265, 0.8115]]}}, "values": {"formation_energy_eV_per_atom": -2.187, "energy_above_hull_meV_per_atom": 6, "cohesive_energy_eV_per_atom": 5.34, "band_gap_eV": 0.0, "states_at_fermi_level_per_eV_per_atom": 0.18, "unenhanced_sommerfeld_coefficient_mJ_per_K2_per_mol_of_atoms": 0.44, "density_g_per_cm3": 6.98, "volume_Å3_per_atom": 13.18, "magnetic_order": "ferromagnetic", "kind_of_order_is_decided_in_this_method": false, "net_moment_μB_per_formula_unit": 4.0, "formation_energy_with_spin_orbit_eV_per_atom": -2.203, "band_gap_with_spin_orbit_eV": 0.0, "states_at_fermi_level_with_spin_orbit_per_eV_per_atom": 0.21, "dimensions_of_bonding": 3, "is_polar": false, "nearest_neighbours_Å": {"Ir–O": 1.91, "Ca–O": 2.23, "Sr–O": 2.5}, "neighbours": {"Sr1": "10 O at 2.52 to 3.23 Å [2 more O at 3.39 to 3.42 Å]", "Sr2": "10 O at 2.50 to 3.16 Å [2 more O at 3.33 to 3.39 Å]", "Sr3": "9 O at 2.54 to 3.13 Å [2 more O at 3.27 to 3.36 Å]", "Ca1 and Ca2": "6 O at 2.23 to 2.24 Å [CaO₆ octahedron, angles 87 to 93°]", "Ir1 and Ir2": "6 O at 1.91 to 2.04 Å [IrO₆ octahedron]", "O1, O2, O7 and O8": "1 Ir at 1.91 to 1.92 Å, 1 Ca at 2.24 Å and 3 Sr at 2.52 to 2.88 Å", "O3 and O9": "1 Ir at 1.91 to 1.92 Å, 1 Ca at 2.23 Å and 4 Sr (2 at 2.50 to 2.65 and 2 at 3.13 to 3.23 Å)", "O4": "2 Ir at 2.01 and 2.03 Å (156° apart) and 3 Sr (1 at 2.52, 1 at 2.64 and 1 at 3.16 Å)", "O5 and O6": "2 Ir at 2.02 to 2.04 Å (156° apart) and 3 Sr at 2.53 to 2.85 Å"}, "shortest_distances_of_other_pairs_Å": {"Sr–Ir": 3.31, "Sr–Ca": 3.33, "Ir–Ir": 3.95, "Sr–Sr": 3.96}, "lowest_mixture_of_other_formulas": [{"formula": "Sr2CaIrO6", "space_group": "P2_1/c", "share_of_atoms": 0.667, "formation_energy_eV_per_atom": -2.367, "structure_is_from": "the Materials Project"}, {"formula": "SrIrO3", "space_group": "Cmcm", "share_of_atoms": 0.333, "formation_energy_eV_per_atom": -1.845, "structure_is_by_analogy": true}], "energy_above_that_mixture_meV_per_atom": 6}, "measured": ["Measured at 300 K: a = 14.023 Å, b = 5.713 Å, c = 9.884 Å and β = 90.06° (Wallace and McQueen, Dalton Transactions, 2015; COD 7036878). The relaxed volume is 0.1% smaller. In the measured cell, the relaxed fractional coordinates put every atom within 0.19 Å of its measured place.", "Measured: volume 13.20 Å³/atom (300 K, diffraction)."], "notes_on_the_results": {"notes": ["DFT reaches this structure both by itself and after a learned potential has taken the relaxation's first steps. No distortion of lower symmetry was looked for, except any that an order of spins or orbitals brings, so the crystal may be unstable against one.", "Through its 10 O, Sr1 shares faces with 2 Sr, 2 Ca and 2 Ir, edges with 4 Sr, 1 Ca and 3 Ir, and corners with 7 Sr. Through its 10 O, Sr2 shares faces with 2 Sr, 1 Ca and 3 Ir, edges with 4 Sr, 1 Ca and 3 Ir, and corners with 8 Sr. Through its 9 O, Sr3 shares faces with 2 Sr, 1 Ca and 1 Ir, edges with 4 Sr, 2 Ca and 4 Ir, and corners with 7 Sr. Through its 6 O, each Ca shares faces with 4 Sr, edges with 4 Sr, and corners with 6 Ir. Through its 6 O, each Ir shares faces with 3 Sr, edges with 5 Sr, and corners with 3 Ca and 3 Ir (Ir–O–Ir 156°).", "The relaxed crystal is itself among the listed phases, one from the Materials Project, and the Materials Project or the COD lists a sample in its space group.", "The magnetic order is undecided, since the lowest states are too close to rank with confidence.", "By the formula's charges, its Ir has four 5d electrons, and in an octahedron spin–orbit coupling usually leaves such an ion with no moment (J = 0). So the real crystal may well have no moments on Ir, and no order of them. In our tests K₂OsBr₆ and Ba₂YIrO₆ kept their moments even with the coupling, though both are really non-magnetic (Warzanowski et al., doi:10.1103/PhysRevB.108.125120, 2023; and Hammerath et al., arXiv:1707.06027, 2017)."]}, "run_times": {"relaxation_and_ground_state": ["The learned potential PET-MAD, first guess at the structure, which DFT may not use (60 atoms): 20 s on 4 vCPUs (AMD EPYC).", "Our DFT code, r²SCAN single point, 36 runs: from 18 s (60 atoms, 36 k-points, light settings) to 5.2 min (120 atoms, 60 k-points, spin-polarised) on 16 vCPUs (AMD EPYC), summing to 56 min.", "Our DFT code, r²SCAN relaxation, 4 runs (spin-polarised): from 57 s (60 atoms, 24 k-points, 5 steps) to 7.3 min (120 atoms, 24 k-points, 7 steps) on 16 vCPUs (AMD EPYC), summing to 14 min.", "Our DFT code, r²SCAN single point with band energies, 2 runs (60 atoms, 120 k-points, spin-polarised): 3.5 min (bands at 47 k-points) and 6.7 min (bands at 116 k-points) on 16 vCPUs (AMD EPYC).", "Our DFT code, r²SCAN single point with density of states (60 atoms, 30 k-points, 240-point k-mesh for the density of states, spin-polarised): 3.0 min on 16 vCPUs (AMD EPYC).", "Our DFT code, r²SCAN+SOC single point with density of states (60 atoms, 30 k-points, 240-point k-mesh for the density of states): 64 min on 16 vCPUs (AMD EPYC).", "Together these used 39 vCPU-hours."]}}